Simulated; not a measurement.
{"molecule": "Cu(acac)(C2Me2)", "what": "How (acetylacetonato)(2-butyne)copper ionises, takes up an electron and breaks into ions, in the gas", "formula": "C9H13CuO2", "ligands": {"acac": "acetylacetonato", "C2Me2": "2-butyne"}, "about": "Each species is calculated as one molecule in vacuum, in its lowest form found. Molecules are chosen to fill series, and some have never been made.", "series": ["The ions of Cu(C2Me2)X, in the gas", "The ions of Cu(acac)L (L neutral), in the gas", "Ions by the loss of X from Cu(C2Me2)X, in the gas", "Ions by the loss of acac from Cu(acac)L (L neutral), in the gas", "Ions by the loss of C2Me2 from Cu(C2Me2)X, in the gas", "Ions by the loss of L from Cu(acac)L (L neutral), in the gas"], "method": {"program": "PySCF 2.15.1, with density fitting. Our own code converges most of its orbitals, by direct minimisation, moves the atoms, and does some of its sums in a faster order.", "structures": "Relaxed in ωB97X-D3(BJ) and def2-TZVP (def2-SVP on C and H past 12 atoms), with core potentials beyond Kr, and with diffuse s and p functions for an anion. Differences of its forces gave the harmonic vibrations. Hirshfeld's charges and spins rest on spherical, spin-restricted Hartree–Fock atoms in their ground configurations, with fractional fillings.", "search": "A neutral's shapes, conformers and spins were searched with the learned potential OrbMol-v2, and then with DFT. Each ion was relaxed in its likely spins, first in def2-SVP, from the neutral's structure, from forms that the potential proposed and, with up to 8 atoms, from stretched and bent ones. It's the lowest form that any start reached, even if its bonds changed. Other isomers weren't searched for, and may lie lower.", "energies": "Differences of single points on those structures, with all electrons and scalar relativity (X2C), in x2c-TZVPPall with diffuse s, p and d functions (on H, x2c-TZVPall with a diffuse s). Each electronic state is the lowest found in ωB97X-D3(BJ), and the other methods start from it. Open shells are unrestricted, and so is a singlet where that was found to lower it. The main method is ωB97M-V, whose VV10 term is added after convergence, and B2GP-PLYP is a double hybrid. Each species has the spin that is lowest in ωB97M-V, unless all three other functionals put another lower. PBE0, and r²SCAN more so, tend to spread a hole or an extra electron too widely, which makes such ions too stable. An anion counts only if it holds its electron, in ωB97M-V and at its own structure, since the energy of one that doesn't depends on the basis.", "shared_terms": "Every method's value includes the same spin–orbit shift, from two-component X2C with Boettger's screening, in a split-valence basis, with 30% exact and 70% non-collinear Slater exchange, whose spin part is scaled where a transition metal's spin would otherwise change. In tests that scaling itself lowered a state by up to 0.14 eV (2% of an ionisation energy), and which states had it isn't recorded. The shift can also miss much of a degenerate level's lowering, which matters most in small radicals of heavy metals. Adiabatic values and thresholds are for 0 K, with the same unscaled zero-point energies. Vertical ones have none. An affinity is positive where the anion lies below the neutral.", "neutrals_whose_search_was_refined_in_PBE0-D3(BJ)_in_dft": ["Cu(acac)(C2Me2)", "acac", "Cu(acac)", "MeC≡CMe"]}, "checks_against_measurements": ["On 24 measured vertical ionisation energies of transition metals' compounds (d⁰ and d¹⁰ halides and oxides, metallocenes and two carbonyls), ωB97M-V is off by a mean of 0.22 eV (2.3%), which passes the limit of 5% that was set beforehand, as do its trends. It had no case like this one, so this counts as unchecked.", "On 23 measured adiabatic ionisation energies of transition metals' compounds (small oxides, carbonyls, Cp compounds and three monofluorides), ωB97M-V is off by a mean of 0.22 eV (2.9%), which passes the limit of 5% that was set beforehand, as do its trends. It had no case like this one, so this counts as unchecked.", "On 16 measured thresholds of dissociative ionisation (of halomethanes, three hydrides and three carbonyls), ωB97M-V is off by a mean of 0.25 eV (2.1%), which passes the limit of 3% that was set beforehand, as do its trends. It had no case like this one, so this counts as unchecked.", "Vertical affinities and the other thresholds have no check of their own."], "check_of_the_search": "120 of these molecules, of up to 25 atoms, were drawn at random and calculated again from other starts, with twice the search. Of 63 main-group ones, 59 kept their ionisation energies and adiabatic affinity within 0.05 eV (about 0.5% of an ionisation energy), and in 1 a value changed by over 0.2 eV or only one search found the ion. Of 57 with a transition metal, 54 kept their ionisation energies and adiabatic affinity within 0.05 eV (about 0.5% of an ionisation energy), and in none a value changed by over 0.2 eV or only one search found the ion.", "check_in_a_second_code": "Psi4 1.11 repeated ωB97M-V's single points for 56 small molecules drawn at random, from its own first guess and with no search for the electronic state. Of 99 adiabatic ionisation energies and affinities, 88 agree within 0.02 eV (about 0.2% of an ionisation energy, or 1% of an affinity), and 9 differ by over 0.1 eV. In 8 of those Psi4's total energies are the higher, as they would be if it stopped in a higher state. The median difference is 0.3 meV. ", "doubts": ["Some of these results are doubtful; see the notes after them."], "ionisation": {"vertical_ionisation_energy": {"eV": {"ωB97M-V": 7.87, "PBE0-D3(BJ)": 7.65, "r²SCAN-D4": 7.43, "B2GP-PLYP-D3(BJ)": 8.02}, "agreement": "They agree on its sign, and span 0.59 eV (7% of ωB97M-V's).", "of_which_eV": {"spin–orbit": 0.0}}, "adiabatic_ionisation_energy": {"eV": {"ωB97M-V": 7.21, "PBE0-D3(BJ)": 7.06, "r²SCAN-D4": 7.03, "B2GP-PLYP-D3(BJ)": 8.03}, "agreement": "They agree on its sign, and span 1.00 eV (14% of ωB97M-V's).", "of_which_eV": {"zero-point": 0.0, "spin–orbit": 0.0}}, "the_ion's_relaxation_from_the_neutral's_structure_in_ωB97M-V_eV": -0.66, "the_orbital_that_is_emptied_in_ωB97M-V": {"percent_on": {"C 2p": 52, "O 2p": 35, "Cu 3d": 8}, "rms_radius_Å": 1.9, "without_that_electron_it_is_a": "doublet"}}, "attachment": {"notes": ["At the neutral's structure, Cu(acac)(C2Me2)⁻ isn't bound in these calculations, so no vertical affinity is given.", "The lowest form found of Cu(acac)(C2Me2)⁻ doesn't hold its electron in ωB97M-V."]}, "breaking": {"a_threshold_is": "The least energy that an electron has to bring, for two parts at rest in their lowest forms. An ion can appear later than that, since no barrier or rate of breaking is calculated, and attachment happens only at the molecule's resonances, which aren't calculated either. A negative threshold means that the step gives out energy. To break a bond into neutrals or an ion pair, an electron usually has to excite the molecule first, which can take several eV more than the energy given. Only the breaks that are listed were calculated, and another, such as one within a ligand or the loss of H2 or HX, may need less.", "breaks": [{"parts": [{"species": "Cu(C2Me2)", "name": "(2-butyne)copper", "spins": {"Cu(C2Me2)": "doublet", "Cu(C2Me2)⁺": "singlet", "Cu(C2Me2)⁻": "singlet"}, "in_ωB97M-V_eV": {"adiabatic ionisation energy": 5.59, "adiabatic electron affinity, to Cu(C2Me2)⁻ (as loosely held pieces)": 0.84}, "notes": ["Cu(C2Me2)⁻ has 2 stretched or broken Cu–C bonds (5.42, 6.62 Å). Without the long bonds, its pieces are Cu (Hirshfeld charge -0.89) and C4H6 (Hirshfeld charge -0.11).", "In the search's def2-SVP, the lowest form with the neutral's bonds is a triplet 0.7 eV higher, which may not be a minimum."]}, {"species": "acac", "name": "the neutral radical of the acetylacetonato ligand", "spins": {"acac": "doublet", "acac⁺": "singlet", "acac⁻": "singlet"}, "in_ωB97M-V_eV": {"adiabatic ionisation energy, to acac⁺ (rearranged)": 8.28, "adiabatic electron affinity": 2.71}, "notes": ["acac⁺ has 1 new O–C contact at a bonding distance (1.54 Å).", "In the search's def2-SVP, the lowest form with the neutral's bonds is a triplet 1.3 eV higher, which may not be a minimum."]}], "thresholds": [{"bond dissociation energy at 0 K": "Cu(acac)(C2Me2) → Cu(C2Me2) + acac", "eV": {"ωB97M-V": 4.53, "PBE0-D3(BJ)": 4.49, "r²SCAN-D4": 4.78, "B2GP-PLYP-D3(BJ)": 4.84}, "agreement": "They agree on its sign, and span 0.35 eV (8% of ωB97M-V's).", "of_which_eV": {"zero-point": -0.13, "spin–orbit": 0.0}}, {"dissociative ionisation": "e⁻ + Cu(acac)(C2Me2) → Cu(C2Me2)⁺ + acac + 2 e⁻", "eV": {"ωB97M-V": 10.13, "PBE0-D3(BJ)": 10.19, "r²SCAN-D4": 10.66, "B2GP-PLYP-D3(BJ)": 10.51}, "agreement": "They agree on its sign, and span 0.53 eV (5% of ωB97M-V's).", "of_which_eV": {"zero-point": -0.11, "spin–orbit": 0.0}, "dissociation_energy_of_Cu(acac)(C2Me2)⁺_into_these_in_ωB97M-V_eV": 2.91}, {"dissociative ionisation": "e⁻ + Cu(acac)(C2Me2) → Cu(C2Me2) + acac⁺ (rearranged) + 2 e⁻", "eV": {"ωB97M-V": 12.82, "PBE0-D3(BJ)": 12.86, "r²SCAN-D4": 13.2, "B2GP-PLYP-D3(BJ)": 13.15}, "agreement": "They agree on its sign, and span 0.38 eV (3% of ωB97M-V's).", "of_which_eV": {"zero-point": -0.11, "spin–orbit": 0.0}, "dissociation_energy_of_Cu(acac)(C2Me2)⁺_into_these_in_ωB97M-V_eV": 5.6}, {"dissociative attachment": "e⁻ + Cu(acac)(C2Me2) → Cu(C2Me2)⁻ (as loosely held pieces) + acac", "eV": {"ωB97M-V": 3.7, "PBE0-D3(BJ)": 3.67, "r²SCAN-D4": 4.1, "B2GP-PLYP-D3(BJ)": 4.06}, "agreement": "They agree on its sign, and span 0.43 eV (12% of ωB97M-V's).", "of_which_eV": {"zero-point": -0.15, "spin–orbit": 0.0}}, {"dissociative attachment": "e⁻ + Cu(acac)(C2Me2) → Cu(C2Me2) + acac⁻", "eV": {"ωB97M-V": 1.82, "PBE0-D3(BJ)": 1.8, "r²SCAN-D4": 2.07, "B2GP-PLYP-D3(BJ)": 2.03}, "agreement": "They agree on its sign, and span 0.27 eV (15% of ωB97M-V's).", "of_which_eV": {"zero-point": -0.12, "spin–orbit": 0.0}}, {"ion pair": "e⁻ + Cu(acac)(C2Me2) → Cu(C2Me2)⁺ + acac⁻ + e⁻", "eV": {"ωB97M-V": 7.41, "PBE0-D3(BJ)": 7.5, "r²SCAN-D4": 7.95, "B2GP-PLYP-D3(BJ)": 7.7}, "agreement": "They agree on its sign, and span 0.54 eV (7% of ωB97M-V's).", "of_which_eV": {"zero-point": -0.11, "spin–orbit": 0.0}}]}, {"parts": [{"species": "Cu(acac)", "name": "(acetylacetonato)copper", "spins": {"Cu(acac)": "singlet", "Cu(acac)⁺": "doublet", "Cu(acac)⁻": "doublet"}, "in_ωB97M-V_eV": {"adiabatic ionisation energy": 7.74, "adiabatic electron affinity": 0.3}}, {"species": "MeC≡CMe", "name": "2-butyne", "spins": {"MeC≡CMe": "singlet", "MeC≡CMe⁺": "doublet"}, "in_ωB97M-V_eV": {"adiabatic ionisation energy": 9.22}, "notes": ["No form of MeC≡CMe⁻ was found that holds its electron and lies less than 1 eV above MeC≡CMe, in ωB97X-D3(BJ) and without zero-point energy."]}], "thresholds": [{"bond dissociation energy at 0 K": "Cu(acac)(C2Me2) → Cu(acac) + MeC≡CMe", "eV": {"ωB97M-V": 1.53, "PBE0-D3(BJ)": 1.69, "r²SCAN-D4": 2.03, "B2GP-PLYP-D3(BJ)": 1.75}, "agreement": "They agree on its sign, and span 0.50 eV (33% of ωB97M-V's).", "of_which_eV": {"zero-point": -0.05, "spin–orbit": 0.0}}, {"dissociative ionisation": "e⁻ + Cu(acac)(C2Me2) → Cu(acac)⁺ + MeC≡CMe + 2 e⁻", "eV": {"ωB97M-V": 9.27, "PBE0-D3(BJ)": 9.17, "r²SCAN-D4": 9.29, "B2GP-PLYP-D3(BJ)": 10.16}, "agreement": "They agree on its sign, and span 0.99 eV (11% of ωB97M-V's).", "of_which_eV": {"zero-point": -0.04, "spin–orbit": 0.0}, "dissociation_energy_of_Cu(acac)(C2Me2)⁺_into_these_in_ωB97M-V_eV": 2.06}, {"dissociative ionisation": "e⁻ + Cu(acac)(C2Me2) → Cu(acac) + MeC≡CMe⁺ + 2 e⁻", "eV": {"ωB97M-V": 10.75, "PBE0-D3(BJ)": 10.8, "r²SCAN-D4": 11.02, "B2GP-PLYP-D3(BJ)": 11.11}, "agreement": "They agree on its sign, and span 0.36 eV (3% of ωB97M-V's).", "of_which_eV": {"zero-point": -0.15, "spin–orbit": 0.0}, "dissociation_energy_of_Cu(acac)(C2Me2)⁺_into_these_in_ωB97M-V_eV": 3.54}, {"dissociative attachment": "e⁻ + Cu(acac)(C2Me2) → Cu(acac)⁻ + MeC≡CMe", "eV": {"ωB97M-V": 1.24, "PBE0-D3(BJ)": 1.28, "r²SCAN-D4": 1.52, "B2GP-PLYP-D3(BJ)": 1.48}, "agreement": "They agree on its sign, and span 0.28 eV (23% of ωB97M-V's).", "of_which_eV": {"zero-point": -0.1, "spin–orbit": 0.0}}, {"ion pair": "e⁻ + Cu(acac)(C2Me2) → Cu(acac)⁻ + MeC≡CMe⁺ + e⁻", "eV": {"ωB97M-V": 10.46, "PBE0-D3(BJ)": 10.39, "r²SCAN-D4": 10.5, "B2GP-PLYP-D3(BJ)": 10.84}, "agreement": "They agree on its sign, and span 0.45 eV (4% of ωB97M-V's).", "of_which_eV": {"zero-point": -0.2, "spin–orbit": 0.0}}]}], "notes": ["In ωB97M-V the lowest dissociative ionisation here is e⁻ + Cu(acac)(C2Me2) → Cu(acac)⁺ + MeC≡CMe + 2 e⁻, at 9.27 eV. It's the lowest in the other methods too.", "In ωB97M-V the lowest dissociative attachment here is e⁻ + Cu(acac)(C2Me2) → Cu(acac)⁻ + MeC≡CMe, at 1.24 eV. It's the lowest in the other methods too."]}, "structures": [{"species": "Cu(acac)(C2Me2)", "spin": "singlet", "in_ωB97X-D3(BJ)": {"parts": [{"part": "Cu", "count": 1, "Hirshfeld_charge_e": 0.43}, {"part": "acac", "count": 1, "distances_Å": {"Cu–O": [1.949, 1.949]}, "Hirshfeld_charge_e": -0.43}, {"part": "C2Me2", "count": 1, "distances_Å": {"Cu–C": [1.973, 1.973]}, "Hirshfeld_charge_e": 0.01}], "angles_degrees": {"C2Me2–Cu–O": [131], "O–Cu–O": [98]}, "zero_point_energy_eV": 5.441, "atoms_Å": "Cu 0.000 0.000 0.000; C 1.189 2.695 -3.019; C 0.360 2.023 -1.944; O 0.900 1.011 -1.401; C -0.910 2.558 -1.638; C -1.813 2.065 -0.673; C -3.135 2.779 -0.485; O -1.634 1.059 0.080; H 0.689 3.565 -3.464; H 1.414 1.960 -3.807; H 2.151 3.009 -2.583; H -1.223 3.437 -2.202; H -3.216 3.112 0.561; H -3.954 2.065 -0.663; H -3.252 3.643 -1.153; C 2.408 -1.873 0.122; C 1.072 -1.526 0.646; C 0.001 -1.501 1.281; C -1.111 -1.791 2.210; H 2.357 -2.079 -0.958; H 2.807 -2.762 0.635; H 3.107 -1.036 0.265; H -0.880 -2.675 2.825; H -2.039 -1.978 1.652; H -1.292 -0.933 2.873"}}, {"species": "Cu(acac)(C2Me2)⁺", "spin": "doublet", "⟨S²⟩_in_ωB97M-V": 0.75, "starts_relaxed": {"by the learned potential": 26, "by DFT": 3}, "in_ωB97X-D3(BJ)": {"parts": [{"part": "Cu", "count": 1, "Hirshfeld_charge_e": 0.69, "Hirshfeld_spin": 0.6}, {"part": "acac", "count": 1, "distances_Å": {"Cu–O": [1.816, 1.852]}, "Hirshfeld_charge_e": -0.01, "Hirshfeld_spin": 0.35}, {"part": "C2Me2", "count": 1, "distances_Å": {"Cu–C": [2.16, 2.164]}, "Hirshfeld_charge_e": 0.33, "Hirshfeld_spin": 0.04}], "angles_degrees": {"C2Me2–Cu–O": [111, 150], "O–Cu–O": [99]}, "zero_point_energy_eV": 5.442, "atoms_Å": "Cu 0.000 0.000 0.000; C 2.722 -1.627 -2.644; C 2.090 -0.635 -1.711; O 0.993 -1.039 -1.169; C 2.685 0.614 -1.484; C 2.167 1.595 -0.628; C 2.871 2.905 -0.434; O 1.077 1.462 0.047; H 2.007 -1.869 -3.446; H 3.652 -1.247 -3.081; H 2.925 -2.559 -2.094; H 3.616 0.835 -2.005; H 2.189 3.723 -0.713; H 3.789 2.970 -1.030; H 3.110 3.028 0.633; C -3.048 0.256 -0.361; C -2.055 -0.598 0.316; C -1.356 -1.408 0.918; C -0.669 -2.479 1.659; H -2.911 0.232 -1.452; H -4.051 -0.134 -0.130; H -2.992 1.296 -0.009; H -0.138 -2.082 2.536; H 0.044 -3.003 1.006; H -1.424 -3.201 2.006"}}], "notes_on_the_results": {"doubts": ["The double hybrid lies 0.87 eV outside the other functionals' range for e⁻ + Cu(acac)(C2Me2) → Cu(acac)⁺ + MeC≡CMe + 2 e⁻ (and over 0.6 eV for the adiabatic ionisation energy). Either side may be wrong, as where one determinant describes a species badly."]}, "run_times": ["ωB97X-D3(BJ) relaxations of a neutral species, with its vibrations, and its single points in four functionals and with spin–orbit coupling, and its ions at that structure, its Hartree–Fock orbitals and its dipole in small fields, in PySCF (25 atoms): 1,546 s on 16 vCPUs (Intel Xeon).", "search over the ions' shapes, conformers and spins, with the learned potential OrbMol-v2, 5 runs (10 to 25 atoms): 36 to 191 s each on 4 vCPUs (AMD EPYC).", "ωB97X-D3(BJ) relaxations of a cation, with its vibrations, and its single points in four functionals and with spin–orbit coupling, in PySCF (25 atoms): 1,597 s on 16 vCPUs (AMD EPYC).", "ωB97X-D3(BJ) relaxations of an anion, in PySCF (25 atoms): 3,100 s on 16 vCPUs (AMD EPYC).", "search over shapes, conformers and spins, with the learned potential OrbMol-v2 (11 atoms): 30 s on 4 vCPUs (AMD EPYC).", "ωB97X-D3(BJ) relaxations of a neutral species, with its vibrations, and its single points in four functionals and with spin–orbit coupling, and its ions at that structure, its Hartree–Fock orbitals and its dipole in small fields, in PySCF, 2 runs (10 to 11 atoms): 196 to 922 s each on 4 vCPUs (AMD EPYC).", "ωB97X-D3(BJ) relaxations of a cation, with its vibrations, and its single points in four functionals and with spin–orbit coupling, in PySCF, 2 runs (10 to 11 atoms): 349 to 668 s each on 4 vCPUs (AMD EPYC).", "ωB97X-D3(BJ) relaxations of an anion, with its vibrations, and its single points in four functionals and with spin–orbit coupling, in PySCF (11 atoms): 1,385 s on 4 vCPUs (AMD EPYC).", "ωB97X-D3(BJ) relaxations of a neutral species, with its vibrations, and its single points in four functionals and with spin–orbit coupling, and its ions at that structure, its Hartree–Fock orbitals and its dipole in small fields, in PySCF, 2 runs (14 to 15 atoms): 653 to 777 s each on 8 vCPUs (AMD EPYC, Intel Xeon).", "ωB97X-D3(BJ) relaxations of a cation, with its vibrations, and its single points in four functionals and with spin–orbit coupling, in PySCF, 2 runs (14 to 15 atoms): 431 to 1,081 s each on 8 vCPUs (AMD EPYC).", "ωB97X-D3(BJ) relaxations of an anion, with its vibrations, and its single points in four functionals and with spin–orbit coupling, in PySCF, 2 runs (14 to 15 atoms): 517 to 1,000 s each on 8 vCPUs (AMD EPYC, Intel Xeon).", "ωB97X-D3(BJ) relaxations of an anion, in PySCF (10 atoms): 78 s on 4 vCPUs (AMD EPYC)."]}